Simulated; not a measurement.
{"formula": "YIrGa2", "space_group": "Cmcm", "property": "electric field gradients and quadrupole couplings", "method": {"name": "r²SCAN", "program": "dft", "known_error": "These runs use's own PAW data, which differ from the ground state's."}, "notes": ["The gradients are for atoms at rest. Vzz is the tensor's principal value of largest size. A coupling is the size of eQVzz/h, for the isotope's tabulated quadrupole moment Q (Stone, IAEA, INDC(NDS)-0833, 2021).", "Spin–orbit coupling is left out, which can move the gradients at and beside Ir. In our tests it moved some heavy elements' by next to nothing, and Bi's in Bi₂Se₃ by over half."], "caution": "Some of these results are doubtful; see the notes after them.", "values": {"sites": {"Y": {"Vzz_1e21_V_per_m2": -8.06, "asymmetry": 0.74}, "Ir": {"Vzz_1e21_V_per_m2": 11.6, "asymmetry": 0.68, "Vzz_axis": "along c", "isotope": "191Ir", "quadrupole_coupling_size_MHz": 229, "highest_NQR_line_MHz": 123}, "Ga": {"Vzz_1e21_V_per_m2": 6.21, "asymmetry": 0.09, "isotope": "69Ga", "quadrupole_coupling_size_MHz": 25.7, "highest_NQR_line_MHz": 12.9}}}, "structure": {"cell": {"a": 4.276, "b": 10.165, "c": 6.725}, "sites": [["Y", "4c", 0, 0.0799, 0.25], ["Ir", "4c", 0, 0.7947, 0.25], ["Ga", "8f", 0, 0.3613, 0.0547]], "relaxed_in": "r²SCAN", "starting_structure": "a calculated one from the Open Quantum Materials Database"}, "ground_state": {"method": "r²SCAN", "program": "dft", "energy_above_hull_meV_per_atom": 18, "magnetic_order": "none"}, "notes_on_the_results": {"notes": ["By Löwdin's projections in the DFT code, Ir's d orbitals hold 8.11 electrons, and dxy + dx²−y² − (dxz + dyz)/2 − dz² is +0.04, with z along the axis of Vzz. These counts move charge from anions to cations, so they compare only between sites with like neighbours, and to about 0.03 electron. A positive imbalance makes Vzz more positive, but uneven p orbitals, which aren't counted, often outweigh it.", "The gradient at Ir is less sure than the known error says.", "At Y and Ga, a coarser mesh of k-points may change the gradient by up to a quarter, or by 0.04 × 10²¹ V/m² where it is small."]}, "run_times": {"this_property": ["r²SCAN single point with electric field gradients (8 atoms, 2,688 k-points): 56 s on 4 vCPUs (Intel Xeon).", "r²SCAN single point with electric field gradients on a coarser k-mesh as a check (8 atoms, 1,344 k-points): 38 s on 4 vCPUs (Intel Xeon).", "r²SCAN single point (8 atoms, 600 k-points): 27 s on 4 vCPUs (AMD EPYC).", "Together these used 8.1 vCPU-minutes."]}}